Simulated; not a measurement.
{"formula": "Zr2InGa2", "space_group": "P4/mbm", "property": "orbital make-up of the electronic states", "method": {"name": "r²SCAN, with Löwdin's projections of the states", "program": "our DFT code", "known_error": "In our tests on 61 crystals, our DFT code and VASP agreed within 0.05 eV on a centre and 1 point on a share nine times in ten, but another choice of orbitals often changes a share by 10 to 60% of itself, and typically moves a centre by 0.1 eV, or by 0.3 for an early metal's d and 0.7 for a metal's p."}, "notes": ["Our DFT code projects the states on free atoms' orbitals, made orthogonal by Löwdin's method, and our own script averages over energy, so counts and shares are approximate.", "A shell's centre is the mean energy of the middle 80% of its filled states, over all its element's atoms, and its marks are the means around their 10% and 90% points. Its count includes its share of the bonds, so a formally empty shell has one too.", "Energies are from the Fermi level, and states are counted down to −17 eV. A shell may have gaps between its marks, so its centre is a mean and needn't be a level. Weight in a distant band can pull a mark far out, and the centre too.", "Densities of states are of both spins, and are converged to about 5%, except beside narrow peaks and in dips. Those at the Fermi level are averaged over about 0.1 eV, so beside a steep edge they take in its tail.", "The rest of the states lies in shells that aren't named, such as most elements' outer s, or in no orbital, as between the atoms. Most metals' empty p shells aren't projected on, so their neighbours' counts and shares take in part of that weight.", "These states are calculated without spin–orbit coupling, which would split In 5p."], "values": {"filled_shells": {"Zr 4d": {"electrons_per_atom": 3.1, "centre_eV": -2.19, "lower_mark_eV": -6.0, "upper_mark_eV": -0.5}, "In 5s": {"electrons_per_atom": 0.9, "centre_eV": -6.96, "lower_mark_eV": -9.6, "upper_mark_eV": -3.4}, "In 5p": {"electrons_per_atom": 2.2, "centre_eV": -3.67, "lower_mark_eV": -8.0, "upper_mark_eV": -1.4}, "Ga 4s": {"electrons_per_atom": 1.0, "centre_eV": -7.42, "lower_mark_eV": -9.7, "upper_mark_eV": -3.7}, "Ga 4p": {"electrons_per_atom": 2.4, "centre_eV": -3.31, "lower_mark_eV": -7.6, "upper_mark_eV": -1.2}}, "states_at_the_fermi_level_per_eV_per_atom": 0.33, "mean_states_per_eV_per_atom_in_ranges_from_the_fermi_level": {"−1.5 to 0 eV": 0.44, "−0.3 to 0 eV": 0.29, "0 to 0.3 eV": 0.53, "0 to 1.5 eV": 0.66}, "shares_at_the_fermi_level_percent": {"Zr 4d": 78, "Ga 4p": 11, "In 5p": 5, "In 5s": 2, "the rest": 4}, "states_at_the_fermi_level_per_eV_per_atom_of_its_element": {"Zr 4d": 0.64, "In 5s": 0.027, "In 5p": 0.084, "Ga 4s": 0.004, "Ga 4p": 0.089}}, "structure": {"cell": {"a": 6.957, "c": 3.998}, "sites": [["Zr", "4g", 0.177, 0.677, 0], ["In", "2b", 0, 0, 0.5], ["Ga", "4h", 0.3766, 0.8766, 0.5]], "relaxed_in": "r²SCAN", "starting_structure": "a calculated one from the Alexandria database"}, "ground_state": {"method": "r²SCAN", "program": "our DFT code", "energy_above_hull_meV_per_atom": 30, "magnetic_order": "none"}, "notes_on_the_results": {"notes": ["Within 1.5 eV of the Fermi level the density of states, per eV and atom and averaged over about 0.1 eV, is highest (1.13) at +0.85 eV. It stays above half of that from +0.18 to +1.03 eV. Within 1.5 eV of the Fermi level it is lowest (0.28) at −0.10 eV."]}, "run_times": {"this_property": ["Our DFT code, r²SCAN single point with density of states (10 atoms, 225 k-points, 1,700-point k-mesh for the density of states): 20 s on 16 vCPUs (AMD EPYC)."]}}